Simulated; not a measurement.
{"formula": "ZrC", "space_group": "Fm-3m", "property": "relaxed structure and ground state", "method": {"name": "SCAN", "program": "VASP 6.6.1", "in_general": "The crystal is relaxed with density functional theory in VASP, a plane-wave PAW code, using SCAN, a meta-GGA functional, with spin. DFT starts from a learned potential's guess (PET-MAD or PET-OMat) where that lies near the starting structure, and from the starting structure too where the guess goes far. A few collinear magnetic orders are tried wherever a moment survives, and the relaxation keeps the starting symmetry unless such an order lowers it. All this is at 0 K, for perfectly ordered crystals, without zero-point energy, spin–orbit coupling, a Hubbard U or long-range dispersion forces. VASP gives the energies, forces and stresses, and our own optimiser moves the atoms and the cell, with the stress corrected for the finite cutoff."}, "values": {"volume_Å3_per_atom": 13.05, "density_g_per_cm3": 6.57, "formation_energy_eV_per_atom": -0.989, "band_gap_eV": 0.0, "magnetic_order": "none"}, "structure": {"cell": {"a": 4.709}, "sites": [["Zr", "4a", 0, 0, 0], ["C", "4b", 0.5, 0.5, 0.5]], "relaxed_in": "SCAN", "starting_structure": "a measured one from the Crystallography Open Database", "before_relaxation": {"space_group": "Fm-3m", "cell": {"a": 4.7}, "sites": [["Zr", "4a", 0, 0, 0], ["C", "4b", 0.5, 0.5, 0.5]]}}, "measured": ["Measured at 298 K: a = 4.700 Å (Journal of Solid State Chemistry, 2012; COD 1562921). The relaxed volume is 0.6% larger."], "notes_on_the_results": {"notes": ["Relaxed ZrC: space group Fm-3m, 2 atoms in the primitive cell, 13.05 Å³ per atom, 6.57 g/cm³", "Neighbours: Zr has 6 C at 2.35 Å and 12 Zr at 3.33 Å [ZrC₆ octahedron]. C has 6 Zr at 2.35 Å.", "Formation energy: −0.989 eV per atom, from ω-Zr (space group P6/mmm; SCAN puts this form 15 meV per atom lower than hcp Zr) and graphite (space group P6_3/mmc).", "Magnetism: no moments. No lower state came from starting with parallel spins.", "Band gap (SCAN): none, so it is a metal. Its electrons could fill whole bands, but these overlap the next by at least 1.33 eV. The density of states at the Fermi level, averaged over about 0.1 eV, is 0.13 per eV per atom."]}, "run_times": {"this_calculation": ["VASP, SCAN single point, 3 runs (2 atoms, light settings): from 34 s (12×12×12 k-mesh) to 9.8 min (12×12×12 k-mesh, spin-polarised) on 4 vCPUs (Intel Xeon), summing to 17 min.", "The learned potential PET-OMat, finite-difference Hessian to precondition DFT's relaxation, 2 runs (2 atoms): 7 s each on 4 vCPUs.", "VASP, SCAN relaxation, 2 runs (2 atoms, 3 steps): 86 s (12×12×12 k-mesh) and 93 s (16×16×16 k-mesh) on 4 vCPUs (Intel Xeon).", "VASP, SCAN single point with band energies (2 atoms, 12×12×12 k-mesh, bands at 145 k-points): 59 s on 4 vCPUs (Intel Xeon).", "Together these used 84 vCPU-minutes."]}}